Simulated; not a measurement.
{"defect": "a vacancy of O", "passivant": "2 F", "place": "7.3 Å into the bixbyite In₂O₃ from interface 1, bixbyite In₂O₃(001) under amorphous Al₂O₃", "stack": "amorphous Al₂O₃ on bixbyite In₂O₃(001)", "series": ["the passivants of one O vacancy (at O53, a vacancy of O) in a stack of amorphous Al₂O₃ on bixbyite In₂O₃(001), by the passivant", "2 F at the O vacancy of bixbyite In₂O₃ in a stack of amorphous Al₂O₃ on bixbyite In₂O₃(001), by its depth at interface 1, bixbyite In₂O₃(001) under amorphous Al₂O₃"], "model": "The clean cell has 230 atoms and is 10.2 × 10.2 Å in the plane. It repeats 15 Å of bixbyite In₂O₃ and 12 Å of amorphous Al₂O₃, with no vacuum. The periodic stack has 15 Å of bixbyite In₂O₃(001), at its own lattice, and 12 Å of amorphous Al₂O₃, with two abrupt interfaces and no hydrogen. The glass was melted and quenched between the crystal's faces, with springs to keep the crystal whole, on the learned potential NEP89, and then annealed on the learned potential PET-MAD, while a restraint kept the layers from polarising along the normal. This one was chosen from 8 that r²SCAN relaxed, by their energies, gaps, built-in fields and odd coordinations. r²SCAN aged it by keeping whichever of 140 local disturbances lowered it, and relaxed its atoms and its period. It is one model of many possible local structures. The disorder of so small a cell leaves a built-in field of about 0.5 V/nm in the film, in HSE06, which shifts its levels with depth.", "method": "Plane-wave PAW DFT in our DFT code, with waves that fade out about a cutoff of 510 eV and end at 561, the one k-point (¼, ¼, ¼) and 0.01 eV of Gaussian smearing. The meta-GGA r²SCAN and the screened hybrid HSE06 each relaxed all the atoms, at a fixed lattice. The learned potential PET-MAD, which knows no charge, relaxed 46 starts of the bare defect and 58 with the passivant, and proposed their forms. Rough neutral single points, and then the relaxed states' orbitals, suggested which charges could be stable with the Fermi level between about -0.2 and 2.9 eV on HSE06's scale below. No charge past ±4 was tried, nor past ±2 in a cell that differs from the clean one only by an O atom or an added H. r²SCAN relaxed the likeliest forms, and any that were built by rule, with the charge +2, +1 or 0 when bare and +4, +3, +2, +1 or 0 with the passivant. In each charge that the bare defect or the passivated one held, it also relaxed any new form among the lowest two that another learned potential found from those forms and 32 or more distortions. For the bare and the passivated defect that search had two rounds, whose starts and forms are counted together, repeats included. The second had more and other distortions, and handed up to twice as many forms to r²SCAN. HSE06 relaxed the lowest of them, and further starts. Each charge's lowest state was then solved again with a free spin and a search for lower electronic states. A charge counts only if it stays at the defect, and its periodic images are removed by this study's own solution of Komsa and Pasquarello's model for layered dielectrics. The single points are only of the charges that HSE06 holds. So small a cell can't show a shallow level. A layer's band edges are calculated apart, in the same functional on a k-mesh, and lined up by the potential at its inner atoms. They are the bulk material's, and lack a thin layer's confinement, though a monolayer's are those of the lone sheet. A crystal's have r²SCAN's shift from spin–orbit coupling, which nothing else has, and a glass's lie in the tails of its bands. No energy has vibrations or temperature.", "known_errors": "Against 10 measured activation energies of H₂'s reaction with dangling bonds and of the H's loss, with zero-point terms, HSE06 was 0.35 eV off on average (16% of their size). That missed our marks, but beat predicting no change between like cases. The others' mean misses were: HISS 0.36 eV (17%), r²SCAN 0.39 eV (18%). At the Si and Ge of a channel, its barriers counted from H₂ in the gas were on average 0.33 eV too low (21%), and its energies to free an H atom 0.48 eV too high (18%). Some of the measured barriers count from H₂ dissolved in the oxide, which could move that first error by 0.1 eV (6%) either way. Those are all in Si, SiGe, SiC or SiO₂, and no other material's, passivant's or step's energy was checked. r²SCAN's anharmonic X–H stretches were on average 2.6% from 12 measured ones, some of them on free surfaces. That failed our check, as it did no better between like cases than predicting no change. Against 10 measured levels of dangling bonds at Si and SiC under SiO₂, HSE06 was 0.58 eV off on average (28% of the gap). That failed our check, as it did no better between like cases than predicting no change. On Si its +1/0 levels were on average 0.31 eV too low (28%), and its 0/−1 levels 0.13 eV too high (12%). On SiC those of a C adatom over a second-layer C, which may not be the measured centre, were 2.01 eV too high (62%). Against 46 measured levels of main-group defects in bulk crystals, placed in the middle of such stacks' channels, HSE06 gave a value for 43, and was 0.13 eV off on average (7% of the gap). That missed our marks, but beat predicting no change between like cases. Against 24 measured levels of transition metals placed likewise, HSE06 was 0.18 eV off on average (13% of the gap). That passed our check. Against 9 measured levels in insulators, which are less surely assigned, HSE06 gave a value for 7, and was 0.54 eV off on average (8% of the insulator's calculated gap), mostly too low. That missed our marks, but beat predicting no change between like cases. Against 36 measured valence offsets at insulators, HSE06 was 0.73 eV off on average (36% of their size), mostly too low. That missed our marks, but beat predicting no change between like cases. HSE06's isotropic hyperfine couplings were a median of 22% from 9 measured ones. That missed our marks, but beat predicting no change between like cases. A 4×4 k-mesh moved r²SCAN's formation energies of seven defects by up to 0.03 eV (about 1%) in a stack on Si that is 12 Å wide, and a Si vacancy's by 0.18 eV (about 5%) in one of 11 Å. The search for forms had one round unless the method says two, and it can miss a lower one, above all in a glass. After one round, a harder search put some charge over 0.1 eV lower in r²SCAN in 18 of 70 random defects, by 0.55 eV on average (19% of those formation energies) and up to 1.3. After two, a third round did so in 8 of 50 others, by 0.47 eV on average (23% of those formation energies) and up to 1.0. A state with fewer than two unpaired electrons had our DFT code's light search for lower electronic states, and its standard one lowered none of 180 such states. In 139 defects, VASP's r²SCAN levels on the same structures differed by 0.02 eV on average (0.8% of the first layer's HSE06 gap). In 73 cases drawn at random, a wider search from another seed found a passivated form over 0.1 eV lower in r²SCAN for 21, by up to 3.44 eV (74% of its binding energy). In 69 cases, VASP's r²SCAN binding energy on the same structures differed by 0.03 eV on average (0.5%).", "notes": ["The lone interstitial: In HSE06's charge −1 it brings the new bonds In24–F231, In27–F231, In32–F231, Al127–O194, Al133–O230 and Al139–O204. Charge +1 is lower in part of the gap, with holes in a new bond between two of the stack's anions beside the F.", "Bare: At a level outside the gap of bixbyite In₂O₃, one of the two charges would in time give its carrier to those bands. It stays at the defect here, since this thin cell's gap is wider or its own atoms hold it.", "With the passivant: Other charges were tried only in r²SCAN, which gave none that HSE06 took up. This cell can't show a shallow level."], "conventions": "Edges, levels and orbitals count from each functional's own valence edge of bixbyite In₂O₃, where that layer comes nearest to the bare defect, though a lone interstitial inside that layer counts from the edge at its own place. A built-in field makes that edge vary with depth, which moves any energy that changes the charge. A binding energy is what it takes to remove the passivant, and a reaction energy is negative where passivation gives energy off. An energy at an edge or at mid-gap has the Fermi level there in bixbyite In₂O₃, and each defect in its lowest held charge. Atoms keep their numbers in the clean stack, added ones follow those, and z runs across the layers. Each near atom is at its periodic image nearest the defect, so a bond may cross the cell's edge. An IAO charge is an atom's charge in our DFT code's intrinsic atomic orbitals.", "band_edges_eV": {"HSE06": {"bixbyite In₂O₃": {"valence": 0.0, "conduction": 2.6}, "amorphous Al₂O₃": {"valence": -0.1, "conduction": 5.34}}, "HISS": {"bixbyite In₂O₃": {"valence": 0.0, "conduction": 3.55}, "amorphous Al₂O₃": {"valence": -0.18, "conduction": 6.33}}, "TASK": {"bixbyite In₂O₃": {"valence": 0.0, "conduction": 2.67}, "amorphous Al₂O₃": {"valence": -0.06, "conduction": 6.06}}, "r²SCAN": {"bixbyite In₂O₃": {"valence": 0.0, "conduction": 1.67}, "amorphous Al₂O₃": {"valence": 0.02, "conduction": 4.39}}, "G₀W₀ from HSE06, in the bulk crystal, on HSE06's scale, with no like correction to the defect's levels": {"known_error": "G₀W₀'s edges aren't shown to be better than the hybrids'. It has no vertex terms or vibrations, its gap of Si is 1.41 eV, or 26% over the 1.12 measured at room temperature, and a start from r²SCAN made seven crystals' gaps 6 to 15% narrower.", "bixbyite In₂O₃": {"valence": -0.86, "conduction": 2.54}}}, "binding_energy_eV": {"against 2 free F atoms": {"with both in charge 0": {"HSE06": 9.09, "HISS": 9.76, "r²SCAN": 9.79}, "at the valence edge": {"HSE06": 3.71, "HISS": 3.03, "r²SCAN": 5.96}, "at mid-gap": {"HSE06": 6.31, "HISS": 6.58, "r²SCAN": 7.63}, "at the conduction edge": {"HSE06": 8.91, "HISS": 9.76, "r²SCAN": 9.29}}, "against 2 separate atoms of interstitial F, as found at one place 7.2 Å into the bixbyite In₂O₃": {"at the valence edge, with that as the fluoride ion": {"HSE06": 4.07, "r²SCAN": 3.99}, "at mid-gap, with that as the fluoride ion": {"HSE06": 4.07, "r²SCAN": 3.99}, "at the conduction edge, with that as the fluoride ion": {"HSE06": 4.07, "r²SCAN": 3.99}, "at the valence edge, with that in its lowest charge, which in HSE06 is +1": {"HSE06": -1.67, "r²SCAN": 1.75}, "at mid-gap, with that in its lowest charge, which in HSE06 is +1": {"HSE06": 3.53, "r²SCAN": 3.99}}}, "reaction_energy_at_mid-gap_eV": {"exchanging atoms with F₂ molecules": {"HSE06": -4.75, "HISS": -5.28, "r²SCAN": -5.91}}, "effect on the gap of bixbyite In₂O₃": {"bare, it has the charge +2 across the gap, as a fixed charge or an ionised donor; with the passivant, it is neutral across the gap": ["HSE06", "r²SCAN"], "bare, it has a deep level in the gap; with the passivant, it is neutral across the gap": ["HISS"]}, "lowest_held_charges_as_the_Fermi_level_rises_through_that_gap": {"bare": {"HSE06": ["+2"], "HISS": ["+2", "+1", "0"], "TASK": ["+2", "0"], "r²SCAN": ["+2"]}, "passivated": {"HSE06": ["0"], "HISS": ["0"], "r²SCAN": ["0"]}}, "charge_transition_levels_eV": {"bare": {"+2/+1": {"HSE06": 2.66, "HISS": 3.35, "TASK": 2.3, "r²SCAN": 1.89}, "+1/0": {"HSE06": 2.72, "HISS": 3.38, "TASK": 2.22, "r²SCAN": 1.94}}, "passivated": "No deep level was found."}, "agreement_of_the_functionals": {"spread_of_the_binding_energy_at_mid-gap": "1.32 eV, or 21% of HSE06's binding energy", "all_give_the_reaction_with_the_elements_one_sign": true, "all_give_one_effect_on_the_gap": false}, "bare_at_mid-gap_in_HSE06": [{"charge": "+2", "net_spin_moment_mu_B": 0, "atoms": [{"atom": "In27", "bonds_angstrom": {"O68": 2.077, "O71": 2.096, "O50": 2.122, "O84": 2.161, "O57": 2.195}, "iao_charge": 1.2, "iao_charge_in_the_clean_stack": 1.23}, {"atom": "In22", "bonds_angstrom": {"O77": 2.071, "O75": 2.097, "O58": 2.152, "O52": 2.153, "O63": 2.156}, "iao_charge": 1.22, "iao_charge_in_the_clean_stack": 1.22}, {"atom": "In26", "bonds_angstrom": {"O69": 2.081, "O70": 2.093, "O54": 2.103, "O60": 2.154, "O58": 2.194}, "iao_charge": 1.22, "iao_charge_in_the_clean_stack": 1.23}, {"atom": "In19", "bonds_angstrom": {"O61": 2.053, "O75": 2.109, "O60": 2.109, "O50": 2.132, "O78": 2.195}, "iao_charge": 1.21, "iao_charge_in_the_clean_stack": 1.22}, {"atom": "Al128", "bonds_angstrom": {"O221": 1.751, "O213": 1.788, "O196": 1.807, "O228": 1.82}, "bond_angles_degrees": [94.6, 95.4, 101.5, 105.3, 126.8, 137.2], "iao_charge": 1.36, "iao_charge_in_the_clean_stack": 1.32}, {"atom": "O204", "bonds_angstrom": {"Al150": 1.799, "Al157": 1.892, "Al139": 2.011}, "bond_angles_degrees": [91.7, 96.8, 164.3], "iao_charge": -0.89, "iao_charge_in_the_clean_stack": -0.88}, {"atom": "Al133", "bonds_angstrom": {"O180": 1.875, "O217": 1.878, "O210": 1.913, "O165": 1.968, "O221": 1.971, "O230": 2.19}, "iao_charge": 1.33, "iao_charge_in_the_clean_stack": 1.32}, {"atom": "O196", "bonds_angstrom": {"Al158": 1.772, "Al128": 1.807, "Al150": 2.06}, "bond_angles_degrees": [98.8, 118.3, 142.9], "iao_charge": -0.88, "iao_charge_in_the_clean_stack": -0.88}], "distances_across_the_defect_angstrom": {"In22–In19": 3.61, "In27–In19": 3.66, "In26–In19": 3.7, "In22–In26": 3.77, "In27–In22": 4.27, "In27–In26": 4.3}, "new_bonds_angstrom": {"Al133–O230": 2.19, "Al139–O204": 2.01}, "broken_bonds_angstrom": {"Al128–O204": 2.77, "Al133–O196": 2.9}, "largest_move_of_a_host_atom_angstrom": {"beyond": 0.57}, "localised_orbitals": [{"eV": 2.81, "spin": "both", "filling": 0.0, "share_on_the_near_atoms": 0.41, "largest_shares": {"In27": 0.05, "In22": 0.04, "In26": 0.04, "O50": 0.03}}], "included_correction_for_periodic_images_eV": 0.19}], "passivated_in_HSE06": [{"charge": "0", "net_spin_moment_mu_B": 0, "atoms": [{"atom": "F231", "bonds_angstrom": {"In22": 2.107, "In27": 2.201, "In19": 2.287}, "bond_angles_degrees": [101.6, 104.8, 152.7], "iao_charge": -0.5}, {"atom": "F232", "bonds_angstrom": {"In26": 2.139, "In27": 2.157, "In35": 2.41}, "bond_angles_degrees": [108.6, 110.3, 141.1], "iao_charge": -0.52}, {"atom": "In27", "bonds_angstrom": {"O68": 2.151, "O71": 2.155, "F232": 2.157, "O50": 2.191, "F231": 2.201, "O84": 2.239, "O57": 2.309}, "iao_charge": 1.28, "iao_charge_in_the_clean_stack": 1.23}, {"atom": "In22", "bonds_angstrom": {"O77": 2.099, "F231": 2.107, "O75": 2.16, "O58": 2.17, "O52": 2.185, "O63": 2.209}, "iao_charge": 1.25, "iao_charge_in_the_clean_stack": 1.22}, {"atom": "In26", "bonds_angstrom": {"O69": 2.105, "O70": 2.112, "F232": 2.139, "O54": 2.175, "O60": 2.186, "O58": 2.224}, "iao_charge": 1.26, "iao_charge_in_the_clean_stack": 1.23}, {"atom": "In19", "bonds_angstrom": {"O61": 2.112, "O60": 2.113, "O50": 2.191, "O75": 2.195, "O78": 2.204, "F231": 2.287}, "iao_charge": 1.25, "iao_charge_in_the_clean_stack": 1.22}, {"atom": "Al128", "bonds_angstrom": {"O221": 1.755, "O213": 1.792, "O196": 1.809, "O228": 1.822}, "bond_angles_degrees": [94.2, 94.8, 101.1, 105.4, 125.8, 139.2], "iao_charge": 1.36, "iao_charge_in_the_clean_stack": 1.32}, {"atom": "O204", "bonds_angstrom": {"Al150": 1.794, "Al157": 1.897, "Al139": 2.027}, "bond_angles_degrees": [91.8, 96.4, 162.2], "iao_charge": -0.89, "iao_charge_in_the_clean_stack": -0.88}], "distances_across_the_defect_angstrom": {"In27–In19": 3.48, "In22–In19": 3.48, "In26–In19": 3.56, "In22–In26": 3.69, "In27–In26": 4.05, "In27–In22": 4.19}, "new_bonds_angstrom": {"In19–F231": 2.29, "In22–F231": 2.11, "In26–F232": 2.14, "In27–F231": 2.2, "In27–F232": 2.16, "In35–F232": 2.41, "Al133–O230": 2.16, "Al139–O204": 2.03}, "broken_bonds_angstrom": {"Al128–O204": 2.7, "Al133–O196": 2.92}, "largest_move_of_a_host_atom_angstrom": {"within 5 Å": 0.25, "beyond": 0.51}, "included_correction_for_periodic_images_eV": 0.0, "near_atoms_angstrom": {"F231": [0.02, -0.59, -0.81], "F232": [0.16, 0.67, 1.22], "In27": [1.46, -1.0, 0.81], "In26": [-1.59, 1.64, 0.46], "In19": [1.03, 1.15, -1.89], "O50": [2.54, 0.38, -0.5], "O68": [-0.16, -1.98, 1.83], "O60": [-0.15, 2.58, -0.88], "In22": [-1.63, -1.09, -2.02], "O58": [-2.8, 0.33, -0.86], "O69": [-2.52, 0.44, 1.92], "O75": [-0.56, 0.37, -3.19], "O84": [2.36, 0.35, 2.35], "O57": [2.16, -2.41, -0.89], "O70": [-0.67, 2.88, 1.91], "O52": [-2.49, -2.46, -0.55], "In37": [-1.48, -0.99, 3.24], "In35": [1.02, 1.86, 3.12], "O63": [-0.14, -2.47, -2.88], "O78": [2.24, -0.08, -3.27], "O71": [2.64, -2.44, 1.88], "O86": [-0.04, 0.34, 4.11], "O65": [2.19, 3.09, 1.75], "O54": [-2.9, 3.11, -0.45], "O61": [2.12, 2.68, -2.87], "O77": [-2.91, -2.12, -3.33], "Al139": [-1.81, 1.01, -9.63], "O204": [-1.44, 0.73, -11.61], "Al157": [-2.33, -0.94, -11.75], "O228": [-1.85, 3.56, -11.89], "O221": [-2.01, 3.51, 12.05], "O196": [-2.39, 0.97, 12.53], "Al150": [-0.59, 0.47, -13.16], "O213": [-4.36, 2.43, -12.71], "Al128": [-2.64, 2.55, -13.19]}}], "higher_forms_with_the_passivant": {"charge 0": {"r²SCAN": [{"eV_higher": 0.03, "net_spin_moment_mu_B": 0, "new_bonds_angstrom": {"In19–F231": 2.28, "In22–F231": 2.11, "In26–F232": 2.14, "In27–F231": 2.21, "In27–F232": 2.16, "In35–F232": 2.39}}, {"eV_higher": 0.29, "net_spin_moment_mu_B": 0, "new_bonds_angstrom": {"In19–F232": 2.39, "In22–F231": 2.27, "In26–F232": 2.17, "In27–F231": 2.21, "In27–F232": 2.21, "In32–F231": 2.32}}, {"eV_higher": 0.59, "net_spin_moment_mu_B": 0, "new_bonds_angstrom": {"In19–F232": 2.21, "In20–F232": 2.39, "In22–F231": 2.32, "In26–F231": 2.4, "In27–F231": 2.22, "In29–F232": 2.23, "In31–F232": 2.26}}]}}, "charges_tried_and_not_held_with_the_passivant": {"r²SCAN": {"+4": "a hole lay in the stack's own filled states, wholly or in part", "+3": "the charge or a change of bonds went elsewhere in the stack", "+2": "a hole lay in the stack's own filled states, wholly or in part", "+1": "the charge or a change of bonds went elsewhere in the stack"}}, "run_times": ["r²SCAN relaxation in our DFT code, 57 runs (229 to 231 atoms): 53 to 687 s each on 16 vCPUs (AMD EPYC, Intel Xeon, Intel Xeon 6975P-C).", "search of the defect's forms with the learned potential PET-MAD, 7 runs (229 to 231 atoms): 130 to 544 s each on 16 vCPUs (AMD EPYC, Intel Xeon).", "r²SCAN single point with a search for lower states in our DFT code, 10 runs (229 to 231 atoms): 81 to 283 s each on 16 vCPUs (AMD EPYC, Intel Xeon).", "r²SCAN rough single points on the proposed forms in our DFT code, 13 runs (229 to 231 atoms): 42 to 239 s each on 16 vCPUs (AMD EPYC, Intel Xeon).", "relaxations with a learned potential, and not DFT, 15 runs (229 to 231 atoms): 5 to 18 s each on one shared H100.", "HSE06 relaxation in our DFT code, 5 runs (229 to 231 atoms): 175 to 330 s each on 16 vCPUs (AMD EPYC, Intel Xeon).", "HSE06 single point with a search for lower states in our DFT code, 5 runs (229 to 231 atoms): 371 to 521 s each on 32 vCPUs (AMD EPYC).", "HISS single point with a search for lower states in our DFT code, 5 runs (229 to 231 atoms): 462 to 1,270 s each on 32 vCPUs (AMD EPYC, AMD EPYC 9755).", "TASK single point with a search for lower states in our DFT code, 4 runs (229 to 230 atoms): 94 to 510 s each on 16 vCPUs (AMD EPYC, Intel Xeon, Intel Xeon 6975P-C).", "HSE06 relaxation in our DFT code, 4 runs (231 atoms): 14 to 24 s each on one H200.", "HSE06 single point with a search for lower states in our DFT code, 3 runs (231 atoms): 27 to 40 s each on one H200."]}